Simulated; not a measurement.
{"formula": "Li3Y2BiSe6", "space_group": "C2/m", "property": "refractive index and optical absorption", "method": {"name": "r²SCAN with spin–orbit coupling, by independent particles, with the shift that would give HSE06's gap without the coupling, and without excitons, local fields or phonons", "program": "dft", "known_error": "In our tests it missed 15 measured gaps of compounds of Tl, Pb or Bi by 0.4 eV on average, mostly too low, and eight refractive indices were 4% too high."}, "notes": ["Each transition is smeared by 0.1 eV, which limits how well an onset is placed.", "The remaining notes are on the crystal's structure and ground state.", "Without spin–orbit coupling, the gap in r²SCAN of a compound of Pb, Bi or Po can be far wider than the real one, as it is in PbTe and Bi₂Te₃.", "With spin–orbit coupling a gap in r²SCAN is usually too narrow, so it needn't be nearer the real one than the gap without."], "values": {"refractive_index_at_long_wavelengths": 2.75, "electronic_permittivity": 7.56, "refractive_index_at_589_nm": 3.11, "refractive_index_at_589_nm_by_polarisation": {"nearly perpendicular to the ab plane": 2.99, "along b": 3.16, "at 3° from a": 3.17}, "birefringence_at_long_wavelengths": 0.118, "birefringence_at_589_nm": 0.177, "abbe_number": null, "onset_of_direct_absorption_at_1_per_μm_eV": 2.6, "onset_above_band_gap_eV": 0.16, "onset_of_direct_absorption_at_10_per_μm_eV": 2.65, "direct_absorption_at_589_nm_per_μm": 0, "efficiency_of_an_ideal_solar_cell_0.5_μm_thick_by_direct_absorption_percent": 9.9}, "structure": {"cell": {"a": 7.082, "b": 12.271, "c": 6.935, "beta": 109.9}, "sites": [["Li", "2a", 0, 0, 0], ["Li", "4g", 0, 0.3404, 0], ["Y", "4h", 0, 0.1674, 0.5], ["Bi", "2d", 0, 0.5, 0.5], ["Se", "4i", 0.2453, 0, 0.7548], ["Se", "8j", 0.2454, 0.1696, 0.2454]], "relaxed_in": "r²SCAN", "starting_structure": "a calculated one from the Alexandria database"}, "ground_state": {"method": "r²SCAN", "program": "dft", "energy_above_hull_meV_per_atom": 4, "magnetic_order": "none"}, "notes_on_the_results": {"notes": ["Every transition is moved up by 0.40 eV, which without the coupling would make the least direct gap 3.21 eV, as in HSE06. The coupling narrows r²SCAN's least direct gap by 0.61 eV, to 2.21 eV, which the shift makes 2.60 eV. It narrows r²SCAN's band gap by 0.46 eV, and the same change turns the 2.90 eV in HSE06 into 2.44 eV.", "Up to 10 eV, the mean ε₂, smoothed by 0.1 eV, has a peak of 11 at 4.7 eV.", "The mean index rises by 0.6197 from 656 to 486 nm, for an Abbe number of 3.4, which doesn't count, since the crystal absorbs at or near those wavelengths.", "Sunlight (AM1.5G) offers 6.9 mA/cm² above the band gap of 2.44 eV, of which a film 500 nm thick on a mirror, with no reflection at its front, absorbs 5.0 by direct transitions. With only the radiative loss of a perfect absorber with that gap, a film's efficiency would be 9.9%.", "Without the coupling, by the same functional and shift, absorption would reach 1 per μm at 3.33 eV, which is 0.43 eV above its band gap of 2.90 eV; the index at 589 nm would be 2.93; the Abbe number would be 8.9; a film's efficiency would be 1.9%."]}, "run_times": {"this_property": ["r²SCAN single point (12 atoms, 36 k-points): 11 s on 4 vCPUs (Intel Xeon).", "HSE06 single point with band energies (12 atoms, 36 k-points, bands at 4 k-points): 51 s on 16 vCPUs (Intel Xeon).", "r²SCAN+SOC single point with band energies (12 atoms, 36 k-points, with a search for the band edges over many further k-points): 10 s on 16 vCPUs (AMD EPYC).", "r²SCAN+SOC single point with independent-particle optics (12 atoms, 36 k-points, 972-point k-mesh for the optics, 268 bands): 7.4 min on 16 vCPUs (Intel Xeon).", "r²SCAN single point with independent-particle optics (12 atoms, 36 k-points, 972-point k-mesh for the optics, 134 bands): 58 s on 16 vCPUs (Intel Xeon).", "r²SCAN single point with independent-particle optics (12 atoms, 4×4×4 k-mesh, 134 bands, k·p interpolation between the k-points): 94 s on 4 vCPUs (Intel Xeon).", "Together these used 2.6 vCPU-hours."]}}